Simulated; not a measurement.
{"formula": "LiCuFeO4", "space_group": "Imma", "property": "Bader charges", "method": {"name": "r²SCAN+U (U = 3 eV on Cu and 2.5 eV on Fe), with Bader's analysis of the density", "program": "our DFT code", "known_error": "In our tests on over 100 crystals, our DFT code's and VASP's mean charges of an element differed by 0.01 e in the median, and by about 0.3 e at most, in perchlorates, where our DFT code's match a calculation with all the electrons."}, "notes": ["A Bader charge is not an oxidation state: in a salt it's usually smaller, and in an alloy it also counts how the atoms share the space.", "Our own script averages the atoms' charges, and gives any maximum of the density on a bond between two like atoms of a non-metal or metalloid to those atoms.", "The remaining notes are on the crystal's structure and ground state.", "In our tests on oxides, the gap in r²SCAN with a U missed measured ones by 0.5 eV on average, and was about as often too wide as too narrow.", "r²SCAN+U can choose the wrong magnetic order, or give one to a crystal that really has none."], "structure": {"cell": {"a": 5.426, "b": 5.519, "c": 9.652}, "sites": [["Li", "4e", 0, 0.25, 0.6449], ["Cu", "4c", 0.25, 0.25, 0.25], ["Fe", "4a", 0, 0, 0], ["O", "8h", 0, 0.0287, 0.2234], ["O", "8i", 0.2255, 0.25, 0.9892]], "relaxed_in": "r²SCAN+U (U = 3 eV on Cu and 2.5 eV on Fe)", "starting_structure": "a calculated one from the Materials Project"}, "values": {"mean_charges_e": {"Li": 0.91, "Cu": 1.29, "Fe": 1.95, "O": -1.04}, "mean_basin_volumes_Å3": {"Li": 3.2, "Cu": 8.8, "Fe": 6.9, "O": 13.3}}, "ground_state": {"method": "r²SCAN+U", "program": "our DFT code", "energy_above_hull_meV_per_atom": 68, "magnetic_order": "antiferromagnetic"}, "run_times": {"this_property": ["Our DFT code, r²SCAN+U single point with Bader charges (28 atoms, 128 k-points, spin-polarised): 56 s on 16 vCPUs (AMD EPYC)."]}}